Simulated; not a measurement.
{"property": "migration barrier, by several methods", "host": "ZnO", "host_structure": "wurtzite", "defect": "interstitial Li", "charge": 1, "unpaired_electrons": 0, "definition": "The highest point of the lowest path that was found on which the guest can travel without end in at least one direction, counted from the defect's lowest form (a form is a relaxed local minimum), at a fixed charge and spin. As for diffusion in equilibrium, the path needn't pass through that form, though a guest that starts there has to get out of it first. The guest may take a host atom's site while that atom stays beside it (within 3.3 Å for the lowest form, unless the path has a lower one, and about 4.7 Å on the way, or 0.3 Å more in the larger cell). It leaves out the energy to form the defect, and any trapping at others. That path is r²SCAN's, for travel along [0 0 1]. Only this charge was tried. It needn't be the stable one at a given Fermi level.", "in_every_method": "The structures are r²SCAN's, in fixed supercells on the host's r²SCAN lattice, and the other methods' values are at those. A method shares the doubts of those that it builds on. There is no zero-point, thermal or spin–orbit term, and the two functionals have no added dispersion term. The values are for supercells with no spin polarisation, and a state with opposite moments on two parts of the defect can be lower. A charged cell has a uniform background, and no correction, which would nearly cancel in a barrier.", "check_against_measurements": "The only measured barriers of interstitials in oxides were of H, Li and He in TiO₂, SnO₂ and In₂O₃. The methods agreed far better with each other than with those. The search can miss a lower form or path, which no later method would mend, and a measured barrier can include trapping or be along a harder direction.", "methods": [{"method": "r²SCAN", "program": "dft", "how": "Plane-wave PAW DFT, on the host's r²SCAN lattice, with the supercell fixed and all atoms free. Forms were relaxed from many starts and joined by climbing-image elastic bands, in r²SCAN at 420 eV, in 96 sites with one mean-value k-point. The search then went on from its low forms and hops in 300 sites with one mean-value k-point. In all it took 51 relaxations and 21 bands in r²SCAN. r²SCAN's barrier is from single points on the deciding structures, at 520 eV with 2×2×2 k-points. Those runs were made earlier, and aren't among the times below.", "known_error": "It missed 5 measured barriers in oxides by 0.42 eV on average (at worst 1.16 too low).", "barrier_eV": 0.64}, {"method": "HSE06", "program": "dft", "how": "r²SCAN's value, plus the change from r²SCAN to HSE06 in self-consistent single points, in 96 sites at 520 eV with one mean-value k-point.", "known_error": "It missed 5 measured barriers in oxides by 0.44 eV on average (at worst 1.17 too low).", "barrier_eV": 0.65}, {"method": "RPA+ on r²SCAN's orbitals", "program": "dft", "how": "r²SCAN's value, plus the change from r²SCAN to exact exchange with random-phase correlation and a local short-range correction, evaluated once on r²SCAN's orbitals. That is for the whole cell of 96 sites at 500 eV, without the cores' correlation, at the one k-point (½, ½, 0).", "known_error": "It missed 5 measured barriers in oxides by 0.47 eV on average (at worst 1.16 too low). Another k-point moved its change by up to 0.24 eV in a test with a small gap, and by 0.03 or less in four others.", "barrier_eV": 0.68, "each_run_with_its_scf": ["28.6 minutes on 32 vCPUs, with 27 GiB", "29.0 minutes on 32 vCPUs, with 27 GiB"]}, {"method": "RPA+ on HSE06's orbitals", "program": "dft", "how": "HSE06's value, plus the change from HSE06 to exact exchange with random-phase correlation and a local short-range correction, evaluated once on HSE06's orbitals. That is for the whole cell of 96 sites at 500 eV, without the cores' correlation, at the one k-point (½, ½, 0).", "known_error": "It missed 5 measured barriers in oxides by 0.47 eV on average (at worst 1.16 too low). Other k-points moved its change by up to 0.05 eV in five hops in Si and Ge.", "barrier_eV": 0.68, "each_run_with_its_scf": ["37.8 minutes on 32 vCPUs, with 35 GiB", "36.4 minutes on 32 vCPUs, with 35 GiB"]}, {"method": "CCSD(T) embedded in RPA+", "program": "dft", "how": "The value in RPA+ on HSE06's orbitals, plus the change when coupled cluster with singles, doubles and perturbative triples replaces it for 50 electrons on and around 1 Li and 6 O, in the same cell and at the same k-point. It keeps about 8 to 11 virtual natural orbitals for each occupied one, with an MP2 correction for more. The rest of the crystal stays in RPA+.", "known_error": "It missed 5 measured barriers in oxides by 0.46 eV on average (at worst 1.13 too low). A larger region or more virtual orbitals moved it by up to 0.03 eV in five simple closed-shell hops.", "barrier_eV": 0.68, "each_run_with_its_scf_and_rpa": ["74.7 minutes on 32 vCPUs, with 39 GiB", "68.2 minutes on 32 vCPUs, with 39 GiB"]}], "warnings_in_those_runs": {"correlation_precision": "With these settings, the correlated method runs partly below double precision."}, "structures": {"about": "r²SCAN's places in the smaller cell, in Å, of the atoms near the change, at the minimum and then at the saddle, where like atoms are paired by nearness. The saddle needn't lie beside the minimum, so the arrows needn't show a single hop, and an atom's periodic image may be nearer to the guest than the place that is shown. A star marks CCSD(T)'s region.", "unit_cell_ang": [[3.235, 0.0, 0.0], [-1.618, 2.802, 0.0], [0.0, 0.0, 5.211]], "supercell_ang": [[0.0, 0.0, 10.422], [0.0, 11.207, 0.0], [-9.705, -5.603, 0.0]], "atoms": ["Li* 0.00 0.00 0.00 → 0.00 0.01 -1.33", "O* 1.58 0.92 -1.78 → 1.53 0.89 -1.77", "O* -1.58 0.92 -1.79 → -1.53 0.89 -1.77", "O* 0.00 -1.81 -1.78 → 0.00 -1.76 -1.77", "O* 1.54 -0.88 0.73 → 1.62 -0.93 0.76", "O* -1.54 -0.88 0.73 → -1.63 -0.93 0.76", "O* 0.00 1.78 0.73 → 0.00 1.88 0.76", "Zn 0.00 2.02 -1.31 → 0.00 2.19 -1.16", "Zn 1.74 -1.00 -1.31 → 1.89 -1.08 -1.16", "Zn -1.74 -1.00 -1.31 → -1.89 -1.08 -1.16", "Zn 0.00 -1.97 1.49 → 0.00 -1.87 1.41", "Zn 1.71 0.99 1.49 → 1.62 0.94 1.41", "Zn -1.71 0.99 1.49 → -1.62 0.94 1.41", "Zn 1.62 0.94 -3.79 → 1.61 0.94 -3.78", "Zn -1.62 0.94 -3.79 → -1.61 0.94 -3.78", "Zn 0.00 -1.86 -3.79 → 0.00 -1.86 -3.78"]}, "run_times": ["r²SCAN single point, in the DFT code, 2 runs (97 atoms): 8 to 12 s each on 16 vCPUs (AMD EPYC).", "HSE06 single point, in the DFT code, 2 runs (97 atoms): 51 to 61 s each on 16 vCPUs (AMD EPYC).", "RPA+ single point on r²SCAN's orbitals, in the DFT code, 2 runs (97 atoms): 1,717 to 1,739 s each on 32 vCPUs (AMD EPYC).", "RPA+ single point on HSE06's orbitals, in the DFT code, 2 runs (97 atoms): 2,186 to 2,268 s each on 32 vCPUs (AMD EPYC).", "CCSD(T) within RPA+ single point on HSE06's orbitals, in the DFT code, 2 runs (97 atoms): 4,094 to 4,482 s each on 32 vCPUs (AMD EPYC)."]}